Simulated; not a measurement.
{"formula": "Cs3Cd2Cl4F3", "space_group": "Imm2", "property": "band gap", "method": {"name": "HSE06, without phonons or spin–orbit coupling, but for the values that name the coupling", "program": "dft"}, "notes": ["Coordinates of k are in the reciprocal axes of the conventional cell."], "structure": {"cell": {"a": 4.504, "b": 26.572, "c": 5.227}, "sites": [["Cs", "2a", 0, 0, 0], ["Cs", "4d", 0, 0.1843, 0.0452], ["Cd", "4d", 0, 0.4157, 0.0436], ["Cl", "4d", 0, 0.3152, 0.0458], ["Cl", "4d", 0, 0.4091, 0.5469], ["F", "2b", 0, 0.5, 0.059], ["F", "4d", 0, 0.082, 0.5504]], "relaxed_in": "r²SCAN+rVV10", "starting_structure": "a calculated one from the Alexandria database"}, "values": {"band_gap_eV": 4.7, "gap_type": "indirect", "valence_top_at": "zone-boundary point k = (0.5, 0, 0.5)", "conduction_bottom_at": "Γ", "least_direct_gap_eV": 5.06, "least_direct_gap_at": "Γ", "band_gap_with_spin_orbit_eV": 4.7}, "ground_state": {"method": "r²SCAN+rVV10", "program": "dft", "energy_above_hull_meV_per_atom": 48, "band_gap_eV": 3.81, "magnetic_order": "none"}, "notes_on_the_results": {"notes": ["Spin–orbit coupling doesn't change the gap in r²SCAN on this structure, and so is taken not to change HSE06's."], "on_the_method": {"known_error": "In our tests on ten ionic halides to which it gave 4 to 6 eV, HSE06 was 1.1 to 2.6 eV narrower than the measured band gap."}}, "run_times": {"this_property": ["HSE06 single point with band energies (12 atoms, 25 k-points, bands at 6 k-points): 33 s on 16 vCPUs (Intel Xeon).", "r²SCAN single point, 2 runs (12 atoms): 18 s (35 k-points) and 52 s (128 k-points) on 4 vCPUs (Intel Xeon).", "r²SCAN single point with band energies, 2 runs (12 atoms, 35 k-points): 17 s (bands at 13 k-points) and 34 s (bands at 50 k-points) on 4 vCPUs (Intel Xeon).", "r²SCAN+SOC single point with band energies (12 atoms, 35 k-points, with a search for the band edges over many further k-points): 74 s on 16 vCPUs (Intel Xeon).", "Together these used 37 vCPU-minutes.", "Of these, the runs added for a study of the band edges with spin–orbit coupling (methods run: r²SCAN, r²SCAN+SOC) used 28 vCPU-minutes.", "A calculation may also rest on runs that weren't added for it."]}}